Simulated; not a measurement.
{"formula": "TlMnSbS3", "space_group": "P2_1/m", "property": "effective masses", "method": {"name": "r²SCAN+rVV10 without spin–orbit coupling or phonons, as the bare bands' conductivity masses, averaged over each edge's carriers at 300 K", "program": "The DFT code and BoltzTraP2 26.3.1", "known_error": "We have no test on magnets, whose masses depend strongly on the functional."}, "notes": ["A carrier's mass is the harmonic mean over directions.", "The distance to the next band is the least at one k-point, among the states within 0.1 eV of the edge.", "Spin–orbit coupling on its heavy atoms can change the masses markedly.", "The moments are held in their order, which a real crystal may have lost at 300 K. Another order, even of nearly the same energy, can halve or double a heavy mass.", "Coordinates of k are in the reciprocal axes of the conventional cell.", "The remaining notes are on the crystal's structure and ground state.", "Without a U, the gap in r²SCAN+rVV10 of a compound with moments on an open d shell can be several times too narrow.", "r²SCAN+rVV10 can choose the wrong magnetic order, or give one to a crystal that really has none."], "caution": "The crystal's structure or ground state is in some doubt; see the notes after the results.", "values": {"electron_mass_mₑ": 0.6, "electron_masses_by_direction_mₑ": {"along b": 0.24, "at 6° from the normal to the bc plane": 1.4, "at 6° from c": 5.3}, "electron_density_of_states_mass_mₑ": 1.5, "effective_density_of_conduction_states_at_300_K_per_cm3": 4.7e+19, "conduction_bottom_at": "near k = (0.13, 0, −0.24)", "distance_to_the_next_conduction_band_of_its_spin_eV": 0.12, "hole_mass_mₑ": 1.3, "hole_masses_by_direction_mₑ": {"at 3° from the normal to the ab plane": 0.65, "along b": 1.5, "at 3° from a": 11}, "hole_density_of_states_mass_mₑ": 2.4, "effective_density_of_valence_states_at_300_K_per_cm3": 9.3e+19, "valence_top_at": "zone-boundary point k = (0.5, 0, −0.5)", "distance_to_the_next_valence_band_of_its_spin_eV": 0.1}, "structure": {"cell": {"a": 8.796, "b": 3.941, "c": 9.167, "beta": 91.9}, "sites": [["Tl", "2e", 0.1073, 0.25, 0.1581], ["Mn", "2e", 0.1036, 0.25, 0.565], ["Sb", "2e", 0.5933, 0.25, 0.1723], ["S", "2e", 0.2029, 0.25, 0.8107], ["S", "2e", 0.6277, 0.25, 0.9081], ["S", "2e", 0.832, 0.25, 0.5668]], "relaxed_in": "r²SCAN+rVV10", "starting_structure": "a calculated one from the Alexandria database"}, "ground_state": {"method": "r²SCAN+rVV10", "program": "dft", "energy_above_hull_meV_per_atom": 52, "magnetic_order": "antiferromagnetic"}, "notes_on_the_results": {"notes": ["The remaining notes are on the crystal's structure and ground state.", "The crystal's relaxation moved far from the starting structure."]}, "run_times": {"this_property": ["r²SCAN+rVV10 single point with band energies, 7 runs (12 atoms, 126 k-points, spin-polarised): from 31 s (bands at 2 k-points) to 1.7 min (bands at 320 k-points) on 16 vCPUs (Intel Xeon), summing to 7.6 min.", "BoltzTraP2, band interpolation and Boltzmann transport (12 atoms, 12 bands, 739 irreducible k-points): 45 s on 4 vCPUs (AMD EPYC).", "Together these used 2.1 vCPU-hours."]}}